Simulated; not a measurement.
{"series": "Guests making the same hops into vacancies of amorphous Ti₄₂Si₈N₅₀, in which only the guest changes", "guest": "Pd", "host": "amorphous Ti₄₂Si₈N₅₀", "what": "One Pd atom on a site of Ti, hopping into a vacancy of that site's element beside it. A real glass needn't diffuse by vacancies, which can close up, above all when it's warm.", "method": "Plane-wave PAW DFT in our DFT code, in neutral cells at the host's own lattice, with a Gaussian smearing of 0.1 eV and no vibrational terms. r²SCAN relaxed the atoms to about 0.025 eV/Å, and ran climbing-image elastic bands to 0.06, at the one k-point (¼, ¼, ¼) and without the program's default test that a top has only one unstable direction. Its energies are single points with a search for lower electronic states, on a shifted 2×2×2 mesh, with a smooth cutoff centred on 510 eV, and are extrapolated to no smearing. PBEsol and RPBE have the same structures, scaled to the host's volume in that functional, with no relaxation or search of their own, so a very low barrier can come out negative. They start from r²SCAN's state, or for a foreign guest from V to Ni afresh, with a moment on it.", "search": "The learned potential PET-MAD-S 1.6 tried 24 random vacancies, each with up to three of its nearest like atoms. 20 stayed open at both ends of a hop with a barrier, and each took its easiest such hop. r²SCAN ran 12 of them for the host's own atom, and these are among those that it confirmed. So they aren't a fair sample of all its sites, and probably favour that atom over a guest. A guest starts from that atom's band. The potential also relaxed three bowed paths for it, and r²SCAN ran the lowest that went another way, if that was about as low. Other neighbours' hops, and the vacancy's way back round the guest, weren't tried.", "definitions": "The substitution energy is that of exchanging a host atom for the guest, with both elements as reservoirs. It and the binding count from any lower state to which the host relaxed once its atom was put back (host_settled_by_eV). A vacancy's formation energy is against its own element too. The binding is positive where the guest makes the vacancy cheaper to form. The barrier is the path's top over its start. The activation over the host's own atom is the guest's barrier, less that atom's on the same hop and less the binding. An element's reference is its crystal, relaxed in each functional: face-centred cubic Pd (μB an atom: 0.4 in r²SCAN, 0.2 in PBEsol, 0.4 in RPBE, though the real metal is no magnet); hexagonal close-packed Ti. A rate is (kT/h) exp(−barrier/kT), with that prefactor assumed, for a guest that is already at the start. It ignores the hop back, and so is no rate of diffusion. Neighbours lie within 0.45 Å of the sum of the two covalent radii. Charges and volumes are Bader's, and are null where the program warned of unstable basins at or beside the guest, and for Be, whose charges proved erratic. Moments are Hirshfeld's, and in a host that is otherwise no magnet a small one on the cell alone may be an artefact. atoms_near lists those within 3.6 Å of the guest, by their x, y and z from it in Å. band is at the one k-point, and gives each image's distance of the guest from its start in Å, and its energy in eV. Of the other bands, an unfinished one was usually stopped as too high, so its top is no saddle, and one to no well ends under 0.05 eV below its top. band's_warnings are the program's own codes. estimated_change_at_a_relaxed_volume_eV comes from the pressures and the bulk modulus, and isn't included in any value.", "lab_check": "This sort of host hasn't been checked. In metallic glasses, changes between guests in the main method's mean activation over the host's own atom missed those in measured activation energies of diffusion by 105% of their size.", "known_errors": "Sites differ, and one guest's barriers in one host scatter by a median 60% of their mean. A missed path leaves a barrier too high. Twice as many bowed paths from another seed moved 48 barriers by a mean of 0.000 eV (0.0% of their mean size). Going from the one k-point to the mesh moved 1309 barriers of voids and vacancies by a mean of 0.05 eV (5% of their mean size), and a 3×3×3 mesh then moved 16 voids' barriers by a mean of 0.02 eV (1% of their mean size). VASP's r²SCAN, on the same structures, differed from 23 barriers by a mean of 0.005 eV (0.5% of their mean size). The test of a top's order left 13 voids' barriers unchanged, 12 of them in metallic glasses. Three more, in trial cells of nitrides, gave no comparison, as the repeat found a lower start. No larger cell was tried.", "the_host": {"cells": "3 periodic cells with no surface, chosen from four or five for a low energy and no strong Bragg peak, though so small a cell can be partly ordered or demixed. Learned potentials quenched them from the melt (NEP89, under 1 GPa, at about 100 and 400 K/ps; PET-MAD-S 1.6 at about 200 K/ps), with springs to keep hot anions from pairing. The learned PET-MAD-S 1.6 annealed each briefly and kept whichever of 560 or more local disturbances, swaps of unlike atoms among them, lowered it, and r²SCAN relaxed it to about zero stress. Such a glass can still settle further, and a deposited film can be more porous, less pure or crystalline.", "atoms_in_a_cell": {"N": 60, "Si": 10, "Ti": 50}, "in_r²SCAN_without_spin": {"density_g_cm3": 4.37, "one_cell's_rough_bulk_modulus_GPa": 180, "states_at_the_Fermi_level_per_eV_and_atom": 0.34, "mean_Bader_charges_e": {"N": -1.82, "Si": 1.97, "Ti": 1.79}}}, "over_the_hops": {"on_Ti_sites": {"substitution_energy_eV": {"count": 4, "mean": {"r²SCAN": 2.59, "RPBE": 2.47}, "r²SCAN's_range": [1.95, 3.86], "r²SCAN's_standard_error": 0.43, "methods'_agreement_beyond_0.05_eV": {"on_each_member's_sign": {"agree": 4, "disagree": 0}, "on_each_pair's_order": {"agree": 5, "disagree": 1}}}, "binding_to_the_vacancy_eV": {"count": 2, "mean": {"r²SCAN": -0.29, "PBEsol": -0.16, "RPBE": -0.14}, "r²SCAN's_range": [-0.46, -0.11], "r²SCAN's_standard_error": 0.18, "methods'_agreement_beyond_0.05_eV": {"on_each_member's_sign": {"agree": 1, "disagree": 0, "too_close_to_tell": 1}, "on_each_pair's_order": {"agree": 0, "disagree": 1}}}, "barrier_eV": {"count": 4, "mean": {"r²SCAN": 0.49, "PBEsol": 0.43, "RPBE": 0.46}, "r²SCAN's_range": [0.08, 1.35], "r²SCAN's_standard_error": 0.3, "methods'_agreement_beyond_0.05_eV": {"on_each_member's_sign": {"agree": 3, "disagree": 1}, "on_each_pair's_order": {"agree": 5, "disagree": 0, "too_close_to_tell": 1}}}, "activation_over_the_host's_own_atom_eV": {"count": 2, "mean": {"r²SCAN": 0.13, "PBEsol": -0.06, "RPBE": 0.03}, "r²SCAN's_range": [-0.47, 0.73], "r²SCAN's_standard_error": 0.6, "methods'_agreement_beyond_0.05_eV": {"on_each_member's_sign": {"agree": 2, "disagree": 0}, "on_each_pair's_order": {"agree": 1, "disagree": 0}}}}}, "hops": [{"hop": 1, "cell": 1, "between_sites_of": "Ti", "barrier_eV": {"r²SCAN": 0.46, "PBEsol": 0.49, "RPBE": 0.42}, "end_over_start_eV": {"r²SCAN": -0.53, "PBEsol": -0.48, "RPBE": -0.51}, "substitution_energy_eV": {"r²SCAN": 2.25, "PBEsol": 2.6, "RPBE": 2.21}, "binding_to_the_vacancy_eV": {"r²SCAN": -0.46, "PBEsol": -0.13, "RPBE": -0.25}, "activation_over_the_host's_own_atom_eV": {"r²SCAN": -0.47, "PBEsol": -0.79, "RPBE": -0.58}, "barrier_of_the_host's_own_atom_eV": {"r²SCAN": 1.4, "PBEsol": 1.41, "RPBE": 1.25}, "vacancy's_formation_energy_with_no_guest_eV": {"r²SCAN": 3.11, "PBEsol": 3.57, "RPBE": 2.77}, "log10_of_the_hop's_rate_per_s": {"100 °C": {"r²SCAN": 6.7, "PBEsol": 6.3, "RPBE": 7.2, "spread": 0.9}, "400 °C": {"r²SCAN": 9.7, "PBEsol": 9.5, "RPBE": 10.0, "spread": 0.5}}, "in_r²SCAN": {"with_no_vacancy": {"distance_from_the_site_Å": 0.9, "neighbours": {"N": {"count": 3, "shortest_Å": 2.09, "mean_Å": 2.23}, "Ti": {"count": 8, "shortest_Å": 2.66, "mean_Å": 2.93}}, "charge_e": -0.01, "volume_Å³": 17.6, "moment_μB": 0.0, "cell's_moment_μB": 0.5}, "at_the_start": {"neighbours": {"N": {"count": 3, "shortest_Å": 2.08, "mean_Å": 2.12}, "Ti": {"count": 7, "shortest_Å": 2.77, "mean_Å": 2.92}}, "charge_e": 0.12, "volume_Å³": 16.9, "moment_μB": 0.0, "cell's_moment_μB": 0.4, "atoms_near": "N -0.94 0.63 -1.75; N -1.22 -1.11 1.32; N 2.00 -0.75 0.34; N 0.44 1.96 1.66; Ti 2.48 0.51 -1.13; Ti 1.49 -2.27 -0.75; Ti -0.28 -0.86 -2.75; Ti -1.13 -2.67 0.11; Ti -2.83 -0.40 0.52; Ti 0.06 2.20 -2.00; N 1.68 -0.98 -2.33; N 1.75 2.32 -0.94; Ti -1.05 0.21 2.97; Si 1.57 2.82 0.69; N -1.38 3.05 -0.01; Si -1.10 2.77 1.65; N -0.72 -2.77 -1.98; N -2.40 1.60 1.95; N -2.93 -1.90 -0.72"}, "at_the_top": {"neighbours": {"N": {"count": 2, "shortest_Å": 1.98, "mean_Å": 1.99}, "Ti": {"count": 6, "shortest_Å": 2.59, "mean_Å": 3.0}}, "charge_e": 0.1, "volume_Å³": 18.7, "moment_μB": 0.0, "cell's_moment_μB": 0.5, "atoms_near": "N 1.74 0.16 -0.94; N -1.99 -0.13 -0.01; Ti 0.94 -1.37 -1.98; N -0.80 -0.45 2.46; Ti -1.67 -1.88 -1.01; Ti -1.68 1.32 1.85; N 1.97 0.54 2.19; N -0.07 2.95 0.59; Ti 2.88 0.91 0.31; Si 1.00 -2.99 0.46; N 0.10 -3.06 -1.08; Ti 2.05 1.48 -2.30; Ti -2.69 -1.20 1.74; Ti -0.14 -2.36 2.68"}, "moving_most_across_the_top": "the guest", "at_the_end": {"neighbours": {"N": {"count": 3, "shortest_Å": 2.12, "mean_Å": 2.23}, "Si": {"count": 1, "shortest_Å": 2.35, "mean_Å": 2.35}, "Ti": {"count": 8, "shortest_Å": 2.63, "mean_Å": 2.94}}, "charge_e": -0.27, "volume_Å³": 16.7, "moment_μB": 0.0, "cell's_moment_μB": 0.3}, "jump_Å": 2.66, "neighbours_left_behind": 5, "other_atoms_that_moved_over_1_Å": [], "band": [[0.0, 0.0], [0.1, 0.1], [0.8, 0.2], [1.6], [2.2, -0.01], [2.6, -0.47], [2.7, -0.48]], "moved_with_spin": false, "rise_in_the_cell's_pressure_from_start_to_top_GPa": 0.28, "estimated_change_at_a_relaxed_volume_eV": {"barrier": 0.0}}}, {"hop": 2, "cell": 1, "between_sites_of": "Ti", "no_binding": "The guest's places with and without the vacancy are 1.2 Å apart, so the difference between two sites might count as binding.", "barrier_eV": {"r²SCAN": 0.08, "PBEsol": 0.13, "RPBE": 0.08}, "end_over_start_eV": {"r²SCAN": -0.03, "PBEsol": -0.05, "RPBE": 0.04}, "substitution_energy_eV": {"r²SCAN": 2.3, "PBEsol": 2.4, "RPBE": 2.32}, "barrier_of_the_host's_own_atom_eV": {"r²SCAN": 1.17, "PBEsol": 1.16, "RPBE": 1.02}, "log10_of_the_hop's_rate_per_s": {"100 °C": {"r²SCAN": 11.9, "PBEsol": 11.2, "RPBE": 11.7, "spread": 0.7}, "400 °C": {"r²SCAN": 12.6, "PBEsol": 12.2, "RPBE": 12.5, "spread": 0.4}}, "in_r²SCAN": {"with_no_vacancy": {"distance_from_the_site_Å": 0.9, "neighbours": {"N": {"count": 3, "shortest_Å": 2.09, "mean_Å": 2.15}, "Ti": {"count": 8, "shortest_Å": 2.44, "mean_Å": 2.83}}, "charge_e": -0.1, "volume_Å³": 17.5, "moment_μB": 0.0}, "at_the_start": {"neighbours": {"N": {"count": 2, "shortest_Å": 1.99, "mean_Å": 2.03}, "Si": {"count": 1, "shortest_Å": 2.43, "mean_Å": 2.43}, "Ti": {"count": 7, "shortest_Å": 2.59, "mean_Å": 2.99}}, "charge_e": -0.25, "volume_Å³": 19.3, "moment_μB": 0.0}, "at_the_top": {"neighbours": {"N": {"count": 2, "shortest_Å": 2.04, "mean_Å": 2.09}, "Si": {"count": 1, "shortest_Å": 2.33, "mean_Å": 2.33}, "Ti": {"count": 6, "shortest_Å": 2.6, "mean_Å": 2.94}}, "charge_e": -0.27, "volume_Å³": 19.0, "moment_μB": 0.0, "atoms_near": "N -0.73 1.82 -0.53; N -0.84 -1.51 1.28; Si 1.93 1.29 0.22; Ti 1.07 -0.62 2.28; N -1.47 -0.91 -1.95; Ti -2.21 -1.61 -0.10; Ti 0.42 2.05 -2.04; Ti -2.22 1.07 -1.58; N 1.31 -2.55 -1.10; Ti 0.25 -3.02 0.71; N 2.11 1.25 2.01; N 1.70 0.35 -2.68; Ti -0.40 -2.63 -2.08; Ti -1.68 2.94 0.62; Ti -0.26 -0.27 -3.48; N 1.89 -2.46 1.71"}, "moving_most_across_the_top": "the guest", "at_the_end": {"neighbours": {"N": {"count": 3, "shortest_Å": 2.29, "mean_Å": 2.36}, "Si": {"count": 1, "shortest_Å": 2.33, "mean_Å": 2.33}, "Ti": {"count": 9, "shortest_Å": 2.54, "mean_Å": 3.05}}, "charge_e": -0.35, "volume_Å³": 17.5, "moment_μB": 0.0}, "jump_Å": 1.67, "neighbours_left_behind": 3, "other_atoms_that_moved_over_1_Å": [], "band": [[0.0, 0.0], [0.1, 0.06], [0.3, 0.09], [0.6, 0.13], [0.8, 0.15], [1.2, 0.09], [1.4, 0.05], [1.6, 0.04], [1.6, 0.01], [1.7, 0.04]], "band's_warnings": ["neb_end_point"], "moved_with_spin": false, "rise_in_the_cell's_pressure_from_start_to_top_GPa": -0.2, "estimated_change_at_a_relaxed_volume_eV": {"barrier": 0.01}}}, {"hop": 3, "cell": 2, "between_sites_of": "Ti", "left_the_site": "With no vacancy beside it, the guest slid 1.2 Å off the site.", "no_binding": "The guest's places with and without the vacancy are 1.9 Å apart, so the difference between two sites would count as binding.", "doubts": ["At the start, the guest lies over 1 Å from its place in the hop of the host's own atom.", "Some of these results are doubtful; see the notes after them."], "barrier_eV": {"r²SCAN": 0.08, "PBEsol": -0.06, "RPBE": 0.05}, "end_over_start_eV": {"r²SCAN": -1.03, "PBEsol": -0.98, "RPBE": -0.91}, "substitution_energy_eV": {"r²SCAN": 3.86, "PBEsol": 3.99, "RPBE": 3.65}, "barrier_of_the_host's_own_atom_eV": {"r²SCAN": 0.87, "PBEsol": 0.89, "RPBE": 0.82}, "vacancy's_formation_energy_with_no_guest_eV": {"r²SCAN": 3.94, "PBEsol": 4.28, "RPBE": 3.41}, "log10_of_the_hop's_rate_per_s": {"100 °C": {"r²SCAN": 11.8, "PBEsol": 12.9, "RPBE": 12.3, "spread": 1.1}, "400 °C": {"r²SCAN": 12.6, "PBEsol": 13.1, "RPBE": 12.8, "spread": 0.5}}, "in_r²SCAN": {"with_no_vacancy": {"distance_from_the_site_Å": 1.2, "neighbours": {"N": {"count": 2, "shortest_Å": 2.17, "mean_Å": 2.18}, "Ti": {"count": 8, "shortest_Å": 2.44, "mean_Å": 3.01}}, "charge_e": 0.1, "volume_Å³": 17.3, "moment_μB": 0.0, "cell's_moment_μB": 1.0}, "at_the_start": {"neighbours": {"N": {"count": 2, "shortest_Å": 2.01, "mean_Å": 2.01}, "Ti": {"count": 6, "mean_Å": 3.07}}, "charge_e": 0.21, "volume_Å³": 20.0, "moment_μB": 0.0, "atoms_near": "N -1.58 -0.13 -1.23; N 1.25 0.15 1.57; N -0.38 2.30 1.37; N -0.25 -2.72 0.00; Ti -1.89 -1.88 -0.79; Ti -0.16 0.84 2.69; N 1.11 -1.09 -2.38; Ti -0.57 -0.54 -2.98; Ti -2.27 1.82 1.07; Ti 2.85 0.84 1.24; Si -1.02 -2.68 1.63; Ti 0.78 3.32 0.23; N -2.53 -2.03 1.14; N 2.45 2.44 -0.02; N -2.19 0.46 2.65; Ti -2.61 1.25 -1.97; Ti 0.71 -2.95 -1.78"}, "at_the_top": {"neighbours": {"N": {"count": 3, "shortest_Å": 1.97, "mean_Å": 2.17}, "Si": {"count": 1, "shortest_Å": 2.55, "mean_Å": 2.55}, "Ti": {"count": 5, "shortest_Å": 2.72, "mean_Å": 3.1}}, "charge_e": 0.16, "volume_Å³": 19.8, "moment_μB": 0.0, "atoms_near": "N 1.33 0.69 1.29; N -1.43 0.27 -1.50; N -0.31 -2.36 -0.50; Si -0.92 -2.04 1.22; Ti -1.91 -1.49 -1.23; Ti -0.15 1.34 2.40; N -0.38 2.73 0.98; N -2.53 -1.60 0.74; N 1.14 -0.78 -2.87; Ti -2.26 2.25 0.73; N -2.18 0.90 2.30; Ti 2.94 1.29 0.91; Ti -0.55 -0.18 -3.37; N -0.78 -1.72 2.93; Ti 0.75 -2.63 -2.27"}, "moving_most_across_the_top": "the guest", "at_the_end": {"neighbours": {"N": {"count": 3, "shortest_Å": 2.11, "mean_Å": 2.23}, "Si": {"count": 1, "shortest_Å": 2.24, "mean_Å": 2.24}, "Ti": {"count": 5, "shortest_Å": 2.83, "mean_Å": 3.0}}, "charge_e": -0.41, "volume_Å³": 19.1, "moment_μB": 0.0}, "jump_Å": 2.81, "neighbours_left_behind": 6, "other_atoms_that_moved_over_1_Å": ["N 1.1"], "band": [[0.0, 0.0], [0.2, 0.03], [0.5, 0.08], [0.9, -0.04], [1.4, -0.39], [1.8, -0.51], [2.3, -0.59], [2.6, -0.82], [2.8, -0.95]], "other_bands'_tops_eV": ["0.08"], "moved_with_spin": false, "rise_in_the_cell's_pressure_from_start_to_top_GPa": -0.13, "estimated_change_at_a_relaxed_volume_eV": {"barrier": 0.0}}, "notes_on_the_results": {"doubts": ["At the end, the guest lies over 1 Å from its place in the hop of the host's own atom."]}}, {"hop": 4, "cell": 3, "between_sites_of": "Ti", "doubts": ["Some of these results are doubtful; see the notes after them."], "barrier_eV": {"r²SCAN": 1.35, "PBEsol": 1.17, "RPBE": 1.29}, "end_over_start_eV": {"r²SCAN": 1.07, "PBEsol": 0.88, "RPBE": 0.98}, "substitution_energy_eV": {"r²SCAN": 1.95, "PBEsol": 2.13, "RPBE": 1.72}, "binding_to_the_vacancy_eV": {"r²SCAN": -0.11, "PBEsol": -0.19, "RPBE": -0.02}, "activation_over_the_host's_own_atom_eV": {"r²SCAN": 0.73, "PBEsol": 0.67, "RPBE": 0.64}, "barrier_of_the_host's_own_atom_eV": {"r²SCAN": 0.74, "PBEsol": 0.69, "RPBE": 0.67}, "vacancy's_formation_energy_with_no_guest_eV": {"r²SCAN": 3.92, "PBEsol": 4.15, "RPBE": 3.42}, "log10_of_the_hop's_rate_per_s": {"100 °C": {"r²SCAN": -5.4, "PBEsol": -3.0, "RPBE": -4.5, "spread": 2.4}, "400 °C": {"r²SCAN": 3.0, "PBEsol": 4.4, "RPBE": 3.5, "spread": 1.4}}, "in_r²SCAN": {"with_no_vacancy": {"distance_from_the_site_Å": 0.7, "neighbours": {"N": {"count": 2, "shortest_Å": 2.21, "mean_Å": 2.32}, "Si": {"count": 2, "shortest_Å": 2.32, "mean_Å": 2.41}, "Ti": {"count": 5, "shortest_Å": 3.0, "mean_Å": 3.22}}, "charge_e": -0.38, "volume_Å³": 19.8, "moment_μB": 0.0}, "at_the_start": {"neighbours": {"N": {"count": 2, "shortest_Å": 2.14, "mean_Å": 2.22}, "Si": {"count": 2, "shortest_Å": 2.24, "mean_Å": 2.42}, "Ti": {"count": 5, "shortest_Å": 2.85, "mean_Å": 3.04}}, "charge_e": -0.43, "volume_Å³": 20.1, "moment_μB": 0.0, "atoms_near": "N 0.17 -2.13 -0.08; Si -0.75 1.94 -0.83; N -2.16 -0.81 0.01; Si 0.17 0.08 -2.60; N 1.30 1.45 1.95; Ti -1.24 -2.05 -1.54; Ti 1.83 -1.93 -1.17; N 2.83 -0.75 0.09; Ti 2.51 0.75 -1.49; Ti 1.33 2.76 0.50; N -1.60 -0.32 -2.71; N -0.72 3.08 0.60; Ti -0.54 2.01 2.59; N -2.50 1.98 -1.21; Ti -3.18 0.07 -1.33; Ti 3.08 0.72 1.50; Si -2.83 -1.78 1.22"}, "at_the_top": {"neighbours": {"N": {"count": 3, "shortest_Å": 2.02, "mean_Å": 2.21}, "Ti": {"count": 4, "shortest_Å": 3.02, "mean_Å": 3.16}}, "charge_e": 0.32, "volume_Å³": 21.6, "moment_μB": 0.0, "cell's_moment_μB": 0.6, "atoms_near": "N 0.74 -0.74 -1.73; N -0.31 1.94 0.72; N -2.51 0.15 -0.07; N -0.60 -1.34 2.15; Ti -2.26 1.87 0.70; Si -2.54 -0.32 -1.72; Ti 2.62 -0.78 -1.44; Ti -2.52 -1.33 1.27; Ti 0.60 2.47 2.31; Si 0.56 -2.15 -2.65; N 2.54 -2.36 -0.04; N 1.58 2.98 -1.01; Si -1.55 -3.12 -0.63; N -1.84 0.55 -2.99; Ti -0.27 3.55 -0.31"}, "moving_most_across_the_top": "the guest", "at_the_end": {"neighbours": {"N": {"count": 2, "shortest_Å": 2.04, "mean_Å": 2.06}, "Si": {"count": 1, "shortest_Å": 2.77, "mean_Å": 2.77}, "Ti": {"count": 5, "shortest_Å": 2.82, "mean_Å": 3.08}}, "charge_e": 0.17, "volume_Å³": 19.8, "moment_μB": 0.0, "cell's_moment_μB": 0.9}, "jump_Å": 4.05, "neighbours_left_behind": 8, "other_atoms_that_moved_over_1_Å": ["N 1.4"], "band": [[0.0, 0.0], [0.2, 0.07], [0.7, 0.41], [1.2, 0.46], [1.8, 0.72], [1.9, 0.94], [2.2, 1.09], [2.7, 1.24], [3.3, 1.41], [3.8, 1.22], [4.0, 1.13]], "other_bands'_tops_eV": ["1.41"], "moved_with_spin": false, "rise_in_the_cell's_pressure_from_start_to_top_GPa": -0.24, "estimated_change_at_a_relaxed_volume_eV": {"barrier": 0.02}}, "notes_on_the_results": {"doubts": ["For the host's own atom: The motion across the top is chiefly that of other atoms, so the barrier of the hopping atom's own step may differ.", "At the start, a host atom lies over 1 Å from its place in the hop of the host's own atom.", "At the end, a host atom lies over 1 Å from its place in the hop of the host's own atom."]}}], "run_times": ["r²SCAN relaxations and elastic bands in our DFT code, for a hop into a vacancy, 4 runs (119 atoms): 31 to 42 s each on one H200.", "searches for lower electronic states, and single points in r²SCAN, PBEsol and RPBE, in our DFT code, 6 runs (119 to 120 atoms): 40 to 140 s each on one H200.", "a search for paths on the learned potential PET-MAD-S 1.6, 4 runs (119 atoms): 672 to 798 s each on 4 vCPUs (AMD EPYC).", "r²SCAN relaxations and elastic bands in our DFT code, for a hop into a vacancy, 4 runs (119 atoms): 38 to 91 s each on one H100.", "searches for lower electronic states, and single points in r²SCAN, PBEsol and RPBE, in our DFT code, 10 runs (119 to 120 atoms): 39 to 143 s each on one H100.", "r²SCAN relaxations in our DFT code, of a guest on the host's site, 4 runs (120 atoms): 110 to 178 s each on 8 vCPUs (AMD EPYC).", "r²SCAN relaxation of an element's crystal in our DFT code, 2 runs (1 to 2 atoms): 9 to 12 s each on 8 vCPUs (AMD EPYC).", "PBEsol relaxation of an element's crystal in our DFT code, 2 runs (1 to 2 atoms): 8 to 9 s each on 8 vCPUs (AMD EPYC).", "RPBE relaxation of an element's crystal in our DFT code, 2 runs (1 to 2 atoms): 8 s each on 8 vCPUs (AMD EPYC)."]}